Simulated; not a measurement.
{"formula": "MnCoGa2", "space_group": "P4/mmm", "property": "altermagnetism and spin splitting", "method": {"name": "r²SCAN", "program": "dft", "known_error": "Its classing of a given order agreed with a second analysis for all 137 antiferromagnets in our tests, so it is as sure as the calculated order and structure."}, "notes": ["These values belong to the calculated collinear order, which may well not be the real one, and another order would have others.", "The remaining notes are on the crystal's structure and ground state.", "r²SCAN puts the magnetic metals Cr, Fe and Co too low in energy beside many of their compounds, so one that has been made can seem unstable, most of all where that element is among its competing phases.", "r²SCAN can give a metal moments that are too large, or that the real one lacks, and can choose the wrong order."], "caution": "The crystal's structure or ground state is in some doubt; see the notes after the results.", "values": {"is_altermagnet": false, "largest_spin_moment_within_a_sphere_μB": 3.38}, "structure": {"cell": {"a": 3.798, "c": 3.623}, "sites": [["Mn", "1a", 0, 0, 0], ["Co", "1c", 0.5, 0.5, 0], ["Ga", "2e", 0, 0.5, 0.5]], "relaxed_in": "r²SCAN", "starting_structure": "a calculated one from the Alexandria database"}, "ground_state": {"method": "r²SCAN", "program": "dft", "energy_above_hull_meV_per_atom": 41, "magnetic_order": "antiferromagnetic"}, "notes_on_the_results": {"notes": ["In the calculated order, spins are parallel out to 2.69 Å, and opposed in all of the Co–Co pairs at 3.62 Å and in all of the Mn–Mn pairs at 3.62 Å. The real crystal's pattern can be another.", "It isn't an altermagnet, since a translation takes one spin's atoms to the other's, which makes the two spins' bands the same at every k-point. None of the orders that were searched is one.", "The remaining notes are on the crystal's structure and ground state.", "The crystal's relaxation moved far from the starting structure."]}}